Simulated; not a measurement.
{"title": "HF splitting its H–F bond, from starts over AlF₂ and O, on bare α-Al₂O₃(1-102) (after 2 HF)", "sort": "a cation's further halogenation", "process": "chemical etching, by neutral molecules or atoms in a vacuum, with no ions, light or solvent", "equation": "*AlF₂ + HF(g) → *AlF₂–F + H (on 1 O), where F155 is shared with Al140", "notation": "A star marks an atom that is bound to the rest of the solid, a dot a dangling bond, and (g) one molecule or atom in the gas. A cation is written with every halogen that touches it, shared ones included, and without its other anions, so that isn't its valence.", "surface": "bare α-Al₂O₃(1-102). The surface had already been through *Al + *O + HF(g) → *Al–F + *O–H. Then came *AlF + *O + HF(g) → *AlF–F + *O–H. Each earlier step gave the lowest such product that a search found, whatever its barrier.", "molecules": ["HF, hydrogen fluoride"], "series": [{"series": "A molecule parts over two of the surface's atoms (the etchant: HF; the proton's relay: none; the earlier steps: 2 × HF on one cation; the atoms to which its halves are drawn: a cation and O)", "what_changes": "the surface and its site", "here": "bare α-Al₂O₃(1-102); Al and O"}, {"series": "A molecule parts over two of the surface's atoms (the etchant: HF; the proton's relay: none; the surface: bare α-Al₂O₃(1-102); the atoms to which its halves are drawn: Al and O; the earlier steps' gas: HF)", "what_changes": "the number of earlier steps on that atom", "here": "2"}, {"series": "A molecule parts over two of the surface's atoms (the etchant: HX; the proton's relay: none; the surface: bare α-Al₂O₃(1-102); the earlier steps: 2 × HX on one Al; the atoms to which its halves are drawn: Al and O)", "what_changes": "the halogen X", "here": "F"}], "method": {"slab": "The slab was cut from the bulk crystal, with 3 layers of five planes, of which the lowest is held. Its back is bare and relaxed. For this record DFT relaxed all but the 50 held atoms of the slab's 154 (Al₆₀H₂O₉₀F₂), in a periodic cell of 10.80 by 11.29 Å at 87° (1.22 nm²) that is 25 Å high. The cell's sides and the held atoms' places were set beforehand, with our DFT code, another plane-wave PAW code.", "dft": "Plane-wave PAW DFT in VASP 6.6.1, with a cutoff of 500 eV, the Γ point alone, Gaussian smearing of 0.01 eV and a dipole correction. Each gas is one molecule in a box, at the same cutoff. The PAW datasets are VASP's Al, F_GW_new, H_GW and O_GW_new, whose projectors are applied in real space on slabs. Structures were converged on r²SCAN+rVV10's own forces, to 0.03 eV/Å unless a doubt says otherwise, by our optimiser, in which a learned potential only chooses the next point. Each energy is then a single point from a fresh start, with its total moment held at a whole number. Where a closed shell on a slab had orbitals that polarise easily, or a narrow gap, a start with opposed moments was tried too, and a triplet if that won, if the gap was narrow or, in r²SCAN+rVV10, if one atom had filled and empty levels close together. A molecule with a small gap was tried at other total moments. Other methods began from r²SCAN+rVV10's moments, and on a slab kept an open shell's total. The lowest state is given, and that search can miss a lower one. The values in HSE06-D3(BJ), rev-vdW-DF2 and RPBE are such single points on r²SCAN+rVV10's structures, and not those methods' own minima or saddles. RPBE has no dispersion term, so can put a state that dispersion binds, as it does a large adsorbed molecule, far too high. Short launches in RPBE start each run, seed its spins, and print the charges of r²SCAN+rVV10's orbitals, which they then hold still. Their energies and forces, of which VASP can warn, aren't used. HSE06's exact exchange is on VASP's coarser grid (PRECFOCK = Fast), which by an estimate puts about 1% of such cases off by 0.02 to 0.05 eV, or over 10% of a small value.", "search": "Paths were searched with the potential PET-MAD (PET-MAD-S 1.6, learned from r²SCAN without spin), with D3(BJ) added. From 3 choices of reacting atoms it relaxed 99 poses with the bonds half made, tried to climb from 6 of them to saddles, and drove the bonds from 10 other starts, and found 6 paths, repeats included. The choices were of these sorts: over two bonded atoms; over two atoms that aren't bonded. 5 of the lowest paths were then tried in DFT. The record gives one that runs downhill from the gas if there is one, and otherwise the lowest, preferring those without side reactions. Each saddle has a negative curvature in DFT, and was followed down on both sides. A lower path, or another reaction altogether, may exist. Any barrier between the gas and the path's start wasn't searched for in DFT. Beside those counts, a second search from 26 new starts, with another learned potential, offered DFT two further paths.", "zero_point_terms": "They are harmonic, from the vibrations of 12 atoms at and around the reacting bonds, with all the others held. DFT's are from central differences of 0.03 Å, which soften the turning of an X–H, so that a free H₂'s or HF's reads up to about 200i cm⁻¹. "}, "known_errors": ["This sort of step hasn't been checked against measurements. Where 17 saddles from the same search were set against experiments, mostly for small molecules on silicon and metals, r²SCAN+rVV10's energy from the gas was off by 0.38 eV on average (70% of their mean size), and too low in 16. These checks, and any counts of repeated searches, are from calculations in our DFT code, another code. The quickest 26 of 28 steps that were searched afresh in both codes had the same sort of outcome, though in one a search found only a part of the path. Their r²SCAN+rVV10 barriers and other energies differed by a mean 0.018 eV (under 2%), and by at most 0.05 eV but for two reaction energies (0.13 and 0.28 eV), whose searches probably found different products. The other 2 weren't compared.", "In a random 44 steps with a whole barrier, a harder search from another seed moved that by a mean 0.04 eV (3%), and lowered no highest saddle by over 0.05 eV, but in two it found only a barrier 0.3 or 0.5 eV (5 or 48%) higher. Of eight with a partial or stray path, it lowered one by 1.05 eV (75% of those barriers' mean). Of 11 with no barrier, it gave a saddle in one. ", "Energies are electronic ones, extrapolated to no smearing, with no zero-point, thermal or entropy terms and no spin–orbit coupling. They hold for this slab and coverage, and the slab's size wasn't varied for this case.", "A surface that earlier steps prepared may not be in its lowest form. "], "doubts": ["Some of these results are doubtful; see the notes after them."], "reacting_bonds": {"mechanism_searched": "The molecule's F goes to Al. Its H is drawn towards O, but may end elsewhere.", "site_and_mechanism": "over two atoms that aren't bonded", "bonds_to_form": ["Al131–F155"], "bonds_to_break": ["F155–H156"], "pairs_that_the_search_drew_together": ["O149–H156"]}, "outcome": "One saddle was found on the path.", "values": [{"quantity": "barrier, for a later part of the step", "definition": "The energy of the saddle less that of the path's start.", "eV": {"r²SCAN+rVV10": 0.0, "HSE06-D3(BJ)": -0.01, "rev-vdW-DF2": 0.02, "RPBE": 0.06}, "agreement": "The slab's 3 methods with dispersion lie on both sides of zero, and span 0.03 eV.", "zero_point_term_to_add_eV": {"r²SCAN+rVV10": 0.0}}, {"quantity": "saddle's energy from the gas, for a later part of the step", "definition": "The energy of the saddle less that of the reactants apart. It's negative where the saddle lies below the gas's level.", "eV": {"r²SCAN+rVV10": -1.95, "HSE06-D3(BJ)": -1.76, "rev-vdW-DF2": -1.75, "RPBE": -1.18}, "agreement": "The slab's 3 methods with dispersion agree on the sign, and span 0.20 eV, or 10% of r²SCAN+rVV10's value. RPBE, without dispersion, has the same sign as r²SCAN+rVV10.", "zero_point_term_to_add_eV": {"r²SCAN+rVV10": 0.12}}, {"quantity": "reverse barrier, for a part of the step", "definition": "The energy of the saddle less that of the path's end.", "eV": {"r²SCAN+rVV10": 0.19, "HSE06-D3(BJ)": 0.17, "rev-vdW-DF2": 0.08, "RPBE": -0.06}, "agreement": "The slab's 3 methods with dispersion span 0.11 eV, or 58% of r²SCAN+rVV10's value. RPBE, without dispersion, has the opposite sign to r²SCAN+rVV10.", "zero_point_term_to_add_eV": {"r²SCAN+rVV10": -0.02}}, {"quantity": "largest rise, for a part of the step", "definition": "Each method's own largest rise from one state to a later one, between the reactants and the products, among the states that it calculated. In r²SCAN+rVV10 it's from the path's start to the saddle.", "eV": {"r²SCAN+rVV10": 0.0, "HSE06-D3(BJ)": 0.0, "rev-vdW-DF2": 0.02, "RPBE": 0.13}, "agreement": "The slab's 3 methods with dispersion span 0.02 eV.", "zero_point_term_to_add_eV": {"r²SCAN+rVV10": 0.0}}, {"quantity": "adsorption energy", "definition": "The energy of the adsorbed complex less that of the reactants apart. It's negative where the gas binds, before it reacts. Only places near the reacting sites were searched.", "eV": {"r²SCAN+rVV10": -0.95, "HSE06-D3(BJ)": -0.83, "rev-vdW-DF2": -0.86, "RPBE": -0.41}, "agreement": "The slab's 3 methods with dispersion agree on the sign, and span 0.12 eV, or 13% of r²SCAN+rVV10's value. RPBE, without dispersion, has the same sign as r²SCAN+rVV10.", "zero_point_term_to_add_eV": {"r²SCAN+rVV10": 0.07}}, {"quantity": "reaction energy", "definition": "The energy of the path's end less that of the reactants apart. It's negative where the step releases energy. The product is the minimum in which this path ends, and may not be the lowest.", "eV": {"r²SCAN+rVV10": -2.14, "HSE06-D3(BJ)": -1.93, "rev-vdW-DF2": -1.83, "RPBE": -1.11}, "agreement": "The slab's 3 methods with dispersion agree on the sign, and span 0.31 eV, or 14% of r²SCAN+rVV10's value. RPBE, without dispersion, has the same sign as r²SCAN+rVV10.", "zero_point_term_to_add_eV": {"r²SCAN+rVV10": 0.14}}, {"quantity": "reaction energy to the lowest product found", "definition": "The energy of the same bond's splitting, to the lowest product of a separate search over sites and conformers, which a learned potential proposed and DFT relaxed. No path to that product was calculated. This case's series take this value. Its route or site: over two bonded atoms. In it Al131 is bonded to F151, F153, O146, O141, F155 and O129; O141 is bonded to H156, Al131, Al136 and Al111; F155 is bonded to Al140, Al116 and Al131; H156 is bonded to O141.", "eV": {"r²SCAN+rVV10": -2.35, "HSE06-D3(BJ)": -2.12, "rev-vdW-DF2": -2.05, "RPBE": -1.34}, "agreement": "The slab's 3 methods with dispersion agree on the sign, and span 0.30 eV, or 13% of r²SCAN+rVV10's value. RPBE, without dispersion, has the same sign as r²SCAN+rVV10."}], "notes": ["No rate is given, since the barrier or the vibrations that were calculated don't support one."], "states": {"about": "All of these are r²SCAN+rVV10's, unless a key names another method. An atom's number is its place in the cell, and a bonded neighbour is any atom within about 1.3 times the sum of the covalent radii, which at a saddle can be a mere contact. Energies count from the surface before the step, with any arriving gas far away. An imaginary wavenumber is from DFT's curvature along a direction that the optimiser's model gave, so its size is roughly a lower limit. Stiff vibrations are the harmonic ones above 1300 cm⁻¹, of the atoms around the reacting bonds alone. A slab's gap and edges are those of the whole thin slab at its k-points, surface states and underside included, so they aren't the material's own. Where a molecule has no bound empty level, its LUMO is a state of its box. The dipole is the whole cell's, and is positive where its positive end is on top. Bader's charges are from VASP's smooth valence density, in basins that critic2 found, and in tests lay up to 0.23 e from those of our DFT code (about 6% of Si's, and 10% of H's). ", "in_order": [{"state": "the surface before the step", "is": "a minimum", "stiff_vibrations_per_cm": [3804], "bonded_neighbours_Å": {"Al131": "F151 1.65, F153 1.76, O141 1.70, O146 1.81", "O149": "Al138 1.76, Al134 1.86, Al119 1.91"}, "bader_charges_e": {"Al131": 2.5, "O149": -1.64}, "gap_eV": {"r²SCAN+rVV10": 4.67, "HSE06-D3(BJ)": 5.66}, "band_edges_from_the_vacuum_eV": {"r²SCAN+rVV10": {"highest_filled": -6.67, "lowest_empty": -2.0}, "HSE06-D3(BJ)": {"highest_filled": -7.5, "lowest_empty": -1.84}}, "dipole_e_Å": -0.05}, {"state": "the arriving gas", "is": "a molecule of HF", "lengths_Å": {"F155–H156": 0.92}, "stiff_vibrations_per_cm": [4055], "bonded_neighbours_Å": {"F155": "H156 0.92", "H156": "F155 0.92"}, "bader_charges_e": {"F155": -0.77, "H156": 0.77}, "homo_lumo_gap_eV": {"r²SCAN+rVV10": 9.72, "HSE06-D3(BJ)": 10.73}}, {"state": "the adsorbed complex", "is": "a minimum off the path, the lowest that was found with the gas whole, which may lie at another site", "energy_eV": -0.95, "lengths_Å": {"F155–H156": 0.98, "H156–O121": 1.58, "F155–H152": 1.93}, "stiff_vibrations_per_cm": [2883, 3799], "bonded_neighbours_Å": {"O121": "Al117 1.83, Al138 1.84, Al113 1.88", "H152": "O143 0.98", "F155": "H156 0.98", "H156": "F155 0.98"}, "bader_charges_e": {"O121": -1.62, "H152": 0.67, "F155": -0.82, "H156": 0.76, "sum over the atoms from the gas": -0.06}, "gap_eV": {"r²SCAN+rVV10": 4.78, "HSE06-D3(BJ)": 5.79}, "dipole_e_Å": -0.28}, {"state": "the path's start", "is": "a minimum", "energy_eV": -1.95, "lengths_Å": {"Al131–F155": 2.95, "F155–H156": 1.65, "O149–H156": 0.99}, "stiff_vibrations_per_cm": [3268, 3777], "bonded_neighbours_Å": {"Al131": "F151 1.65, F153 1.79, O141 1.70, O146 1.82", "O149": "H156 0.99, Al138 1.83, Al134 2.01, Al119 2.15", "F155": "Al140 1.76", "H156": "O149 0.99"}, "bader_charges_e": {"Al131": 2.5, "O149": -1.54, "F155": -0.86, "H156": 0.69, "sum over the atoms from the gas": -0.17}, "gap_eV": {"r²SCAN+rVV10": 4.78, "HSE06-D3(BJ)": 5.77}, "dipole_e_Å": -0.22, "other_bonds_since_the_reactants": "Al140–F155 formed"}, {"state": "the saddle", "is": "a saddle", "energy_eV": -1.95, "lengths_Å": {"Al131–F155": 2.77, "F155–H156": 1.69, "O149–H156": 0.99}, "angles_deg": {"H156–F155–Al131": 101}, "stiff_vibrations_per_cm": [3328, 3771], "bonded_neighbours_Å": {"Al131": "F151 1.65, F153 1.80, O141 1.70, O146 1.84", "O149": "H156 0.99, Al138 1.84, Al134 2.01, Al119 2.14", "F155": "Al140 1.76", "H156": "O149 0.99"}, "bader_charges_e": {"Al131": 2.51, "O149": -1.54, "F155": -0.86, "H156": 0.69, "sum over the atoms from the gas": -0.17}, "gap_eV": {"r²SCAN+rVV10": 4.79, "HSE06-D3(BJ)": 5.78}, "dipole_e_Å": -0.25, "other_bonds_since_the_reactants": "Al140–F155 formed"}, {"state": "the path's end", "is": "a minimum", "energy_eV": -2.14, "lengths_Å": {"Al131–F155": 1.94, "F155–H156": 2.11, "O149–H156": 0.97}, "stiff_vibrations_per_cm": [3698, 3760], "bonded_neighbours_Å": {"Al131": "F151 1.66, F153 1.84, F155 1.94, O141 1.74, O146 2.01", "O149": "H156 0.97, Al138 1.85, Al134 2.04, Al119 2.14", "F155": "Al140 1.81, Al131 1.94", "H156": "O149 0.97"}, "bader_charges_e": {"Al131": 2.52, "O149": -1.51, "F155": -0.88, "H156": 0.67, "sum over the atoms from the gas": -0.21}, "gap_eV": {"r²SCAN+rVV10": 4.78, "HSE06-D3(BJ)": 5.79}, "dipole_e_Å": -0.27, "other_bonds_since_the_reactants": "Al116–O146 and Al140–F155 formed"}]}, "structures": {"about": "Positions in Å of the reacting groups and the atoms that hold them, with the vacuum along +z. The minima and saddles are r²SCAN+rVV10's. The slab is periodic in its plane, so two bonded atoms may be printed a cell apart.", "the path's start": "Al119 -1.93 1.26 13.22; Al131 1.28 1.83 16.36; Al134 -0.95 3.31 14.72; Al138 -4.22 2.07 14.46; Al140 -0.35 -0.26 14.93; O141 2.11 2.61 15.10; O146 1.27 0.11 15.75; O149 -2.51 2.09 15.12; F151 1.79 1.75 17.92; F153 -0.21 2.83 16.36; F155 -1.22 0.26 16.37; H156 -2.23 1.42 15.79", "the saddle": "Al119 -1.93 1.26 13.22; Al131 1.25 1.78 16.31; Al134 -0.95 3.31 14.72; Al138 -4.22 2.06 14.46; Al140 -0.32 -0.28 14.88; O141 2.11 2.61 15.10; O146 1.34 0.07 15.63; O149 -2.50 2.09 15.12; F151 1.74 1.62 17.87; F153 -0.20 2.84 16.34; F155 -1.10 0.30 16.36; H156 -2.21 1.43 15.79", "the path's end": "Al119 -1.93 1.26 13.23; Al131 1.05 1.61 16.16; Al134 -0.94 3.35 14.71; Al138 -4.23 2.06 14.47; Al140 -0.22 -0.33 14.73; O141 2.03 2.57 15.09; O146 1.56 -0.09 15.21; O149 -2.50 2.10 15.12; F151 1.70 1.31 17.65; F153 -0.23 2.93 16.32; F155 -0.50 0.46 16.34; H156 -2.27 1.50 15.84"}, "notes_on_the_results": {"doubts": ["At the path's start F155–H156 parted already. No saddle was located for that, and one may lie higher.", "One of the potential's lowest adsorbed complexes reacted as DFT relaxed it, by this step or another, so there may be a way with no barrier."]}, "run_times": ["search for the lowest product with the learned potential PET-MAD and D3(BJ), 3 runs (152 to 156 atoms): 566 to 702 s each on 16 vCPUs (AMD EPYC).", "r²SCAN+rVV10 relaxation in VASP, with the learned potential PET-MAD choosing the steps, 10 runs (150 to 156 atoms): 236 to 1,692 s each on 32 vCPUs (AMD EPYC, Intel Xeon).", "r²SCAN+rVV10 single point in VASP, after a rough start in RPBE, 13 runs (150 to 156 atoms): 237 to 357 s each on 32 vCPUs (AMD EPYC, Intel Xeon).", "r²SCAN+rVV10 relaxation of a molecule in VASP, with the learned potential PET-MAD choosing the steps (2 atoms): 112 s on 8 vCPUs (AMD EPYC).", "r²SCAN+rVV10 single point of a molecule in VASP, after a rough start in RPBE (2 atoms): 94 s on 8 vCPUs (AMD EPYC).", "relaxations with the learned potential PET-MAD and D3(BJ) (154 atoms): 441 s on 8 vCPUs (AMD EPYC).", "search for the step's paths with the learned potential PET-MAD and D3(BJ) (156 atoms): 6,027 s on 16 vCPUs (AMD EPYC).", "starts for a second search with the learned potential PET-MAD and D3(BJ) (156 atoms): 622 s on 8 vCPUs (AMD EPYC).", "searches for saddles and their ends with a learned potential, and not DFT (156 atoms): 130 s on one shared H100.", "single points on a second search's paths with the learned potential PET-MAD and D3(BJ) (156 atoms): 122 s on 4 vCPUs (Intel Xeon).", "r²SCAN+rVV10 search for saddles and their ends in VASP, with the learned potential PET-MAD choosing the steps (156 atoms): 5,743 s on 32 vCPUs (Intel Xeon).", "rev-vdW-DF2 single point in VASP, after a rough start in RPBE, 6 runs (154 to 156 atoms): 193 to 341 s each on 16 vCPUs (AMD EPYC, Intel Xeon).", "RPBE single point in VASP, after a rough start in RPBE, 6 runs (154 to 156 atoms): 161 to 266 s each on 16 vCPUs (AMD EPYC, Intel Xeon).", "HSE06-D3(BJ) single point in VASP, after a rough start in RPBE, 6 runs (154 to 156 atoms): 428 to 798 s each on 32 vCPUs (AMD EPYC, Intel Xeon).", "rev-vdW-DF2 single point of a molecule in VASP, after a rough start in RPBE (2 atoms): 34 s on 8 vCPUs (AMD EPYC).", "RPBE single point of a molecule in VASP, after a rough start in RPBE (2 atoms): 20 s on 8 vCPUs (AMD EPYC).", "HSE06-D3(BJ) single point of a molecule in VASP, after a rough start in RPBE (2 atoms): 30 s on 8 vCPUs (AMD EPYC).", "r²SCAN+rVV10 force constants by finite differences in VASP, 5 runs (154 to 156 atoms): 4,251 to 7,003 s each on 32 vCPUs (AMD EPYC, Intel Xeon).", "r²SCAN+rVV10 force constants by finite differences in VASP (2 atoms): 263 s on 8 vCPUs (AMD EPYC)."]}